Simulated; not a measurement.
{"formula": "Li2AuIn", "space_group": "F-43m", "property": "Seebeck coefficient against doping and temperature", "of": {"carriers": "electrons"}, "method": {"name": "Boltzmann equation at a constant relaxation time, on r²SCAN's bands with spin–orbit coupling", "program": "The DFT code and BoltzTraP2 26.3.1", "known_error": "In our tests on six undoped semimetals at 300 K, it had the wrong sign in four, and missed the measured coefficients by 9 to 177 μV/K. In later tests with the DFT code on ScAs and WSi₂, whose bands overlap by over 1 eV, it had the right signs, and missed their small coefficients by up to 7 μV/K. Our only test on a doped crystal whose bands overlap by over 0.1 eV in r²SCAN was Cu₃SbSe₄, which is really a semiconductor, and there it missed measured coefficients by up to 340 μV/K."}, "notes": ["Each mass is that of one parabolic band with as many electrons and the same conductivity or Seebeck coefficient. Those are of the electrons alone, and count the undoped crystal's own among them. The Seebeck mass is null where no such band was found.", "While one sign of carrier conducts, the coefficient depends on how the relaxation time changes with energy, and not on its length. The second set of values has scattering in proportion to the density of states, which in doped crystals missed measurements by more, nearly always falling short, and sometimes had the wrong sign. Among undoped semimetals it had the measured sign in CoSi, NbP, NbAs, TaAs and ScAs, but on r²SCAN's bands not in Fe₂VAl.", "Doping only moves the Fermi level in the static crystal's bands, which is crude at 10²¹ per cm³. Phonon drag and polarons are left out, and whether the crystal can be so doped or so heated isn't calculated."], "caution": "Some of these results are doubtful; see the notes after them.", "structure": {"cell": {"a": 6.478}, "sites": [["Li", "4a", 0, 0, 0], ["Li", "4c", 0.25, 0.25, 0.25], ["Au", "4b", 0.5, 0.5, 0.5], ["In", "4d", 0.75, 0.75, 0.75]], "relaxed_in": "r²SCAN", "starting_structure": "a measured one from the Crystallography Open Database"}, "values": {"net_doping_per_cm3": [1e+18, 1e+19, 1e+20, 1e+21], "seebeck_coefficient_microvolt_per_K": {"300 K": [0, 0, 0, 0], "600 K": [-1, -1, -1, 0], "900 K": [-1, -1, -1, -1]}, "seebeck_coefficient_with_scattering_by_density_of_states_microvolt_per_K": {"300 K": [-2, -2, -2, -2], "600 K": [-4, -4, -4, -4], "900 K": [-6, -6, -6, -6]}, "conductivity_over_relaxation_time_1e18_per_ohm_m_s": {"300 K": [1100, 1100, 1100, 1100], "600 K": [1100, 1100, 1100, 1100], "900 K": [1100, 1100, 1100, 1100]}, "undoped_seebeck_coefficient_microvolt_per_K": {"300 K": 0, "600 K": -1, "900 K": -1}, "undoped_seebeck_coefficient_with_scattering_by_density_of_states_microvolt_per_K": {"300 K": -2, "600 K": -4, "900 K": -6}, "undoped_conductivity_over_relaxation_time_1e18_per_ohm_m_s": {"300 K": 1100, "600 K": 1100, "900 K": 1100}, "undoped_carriers_of_each_sign_per_cm3": {"300 K": 1.1e+22, "600 K": 1.1e+22, "900 K": 1.1e+22}, "fermi_level_above_the_conduction_band_bottom_eV": {"300 K": [1.24, 1.24, 1.25, 1.3], "600 K": [1.24, 1.24, 1.25, 1.3], "900 K": [1.25, 1.25, 1.25, 1.3]}, "conductivity_mass_in_electron_masses": {"300 K": [0.76, 0.76, 0.76, 0.77], "600 K": [0.76, 0.76, 0.76, 0.77], "900 K": [0.76, 0.76, 0.76, 0.77]}, "seebeck_mass_in_electron_masses": {"300 K": [null, null, null, null], "600 K": [0.57, 0.57, 0.56, 0.54], "900 K": [0.57, 0.57, 0.57, 0.55]}, "highest_power_factor_over_relaxation_time_1e10_W_per_m_K2_s": {"300 K": 0.011, "600 K": 0.051, "900 K": 0.12}, "doping_at_that_power_factor_per_cm3": {"300 K": 1e+17, "600 K": 1e+17, "900 K": 1e+17}, "seebeck_coefficient_at_that_power_factor_microvolt_per_K": {"300 K": 0, "600 K": -1, "900 K": -1}, "overlap_of_these_bands_eV": 5.09}, "ground_state": {"method": "r²SCAN", "program": "dft", "energy_above_hull_meV_per_atom": 0, "magnetic_order": "none"}, "notes_on_the_results": {"notes": ["The undoped crystal's own electrons and holes change the coefficient by 10 μV/K or more up to 10²¹ per cm³ at 300 K, up to 10²¹ at 600 K and up to 10²¹ at 900 K, and the second set's often at heavier doping and lower temperature too. Those values hang on the overlap, and on giving electrons and holes the same relaxation time. r²SCAN can close a real gap. HSE06 gives these bands no gap.", "The bands have an overlap of 5.09 eV, against an overlap of 4.97 eV without spin–orbit coupling. A narrow gap or an overlap can change much with the method, and these results with it.", "Within 0.3 eV of their bottom, the conduction bands have minima at a point near k = (1, 0.28, 0) (12 valleys, in one spin–orbit branch). Here k is in the reciprocal axes of the conventional cell. Valleys with a barrier of under 15 meV between them count as one. Where the coupling parts the spins, a valley that is named for a point may lie beside it.", "BoltzTraP2 interpolated the bands from 634 k-points that symmetry leaves distinct, and misses further points in and around the overlap by about 3 meV.", "If the real crystal has a gap, even HSE06 may leave it too narrow or closed, since the structure was relaxed without one, which can move the bonds that set it.", "The undoped values hang on the overlap, and the coefficient above all on the assumption that electrons and holes have the same relaxation time.", "The highest power factor is sought among the dopings of 10¹⁷ to 10²¹ per cm³ that give the coefficient the carriers' own sign, and leave the Fermi level within 0.5 eV of the overlap. At 300, 600 and 900 K it is still rising at one of those limits. At 300, 600 and 900 K its coefficient is under 100 μV/K in size, so the carriers' own conduction of heat would leave a poor thermoelectric."]}, "run_times": {"this_property": ["r²SCAN+SOC single point with band energies (4 atoms, 9×9×9 k-mesh, bands at 29 k-points): 13 s on 4 vCPUs (AMD EPYC).", "r²SCAN+SOC single point with band energies, 3 runs (4 atoms, 9×9×9 k-mesh): from 8 s (bands at 136 k-points) to 12 s (bands at 247 k-points) on 16 vCPUs (AMD EPYC), summing to 32 s.", "BoltzTraP2, band interpolation and Boltzmann transport (4 atoms, 14 bands, 634 irreducible k-points): 43 s on 4 vCPUs (AMD EPYC).", "BoltzTraP2, band interpolation and search for valleys (4 atoms, 14 bands, 634 irreducible k-points): 33 s on 4 vCPUs (AMD EPYC).", "Together these used 14 vCPU-minutes."]}}